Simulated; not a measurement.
{"formula": "Y2O2S", "space_group": "P6_3/mmc", "property": "band gap", "method": {"name": "HSE06, without phonons or spin–orbit coupling, but for the values that name the coupling", "program": "dft", "known_error": "In our tests on 150 semiconductors to which it gave 1 to 4 eV, HSE06 missed the measured gap by 0.3 eV on average, and was up to about 1 eV too narrow in ionic ones."}, "values": {"band_gap_eV": 3.98, "gap_type": "indirect", "valence_top_at": "Γ", "conduction_bottom_at": "K", "least_direct_gap_eV": 4.12, "least_direct_gap_at": "Γ", "band_gap_with_spin_orbit_eV": 3.94}, "measured": ["Measured on Y2O2S (P-3m1): band gap 4.6 eV.", "Measured on Y2O2S (P-3m1): band gap 4.7 eV."], "structure": {"cell": {"a": 3.78, "c": 13.345}, "sites": [["Y", "4f", "1/3", "2/3", 0.1076], ["O", "4f", "1/3", "2/3", 0.5645], ["S", "2b", 0, 0, 0.25]], "relaxed_in": "r²SCAN", "starting_structure": "a calculated one from the Alexandria database"}, "ground_state": {"method": "r²SCAN", "program": "dft", "energy_above_hull_meV_per_atom": 12, "band_gap_eV": 3.26, "magnetic_order": "none"}, "notes_on_the_results": {"notes": ["The gap with spin–orbit coupling is HSE06's, less the 0.04 eV that the coupling takes from the gap in r²SCAN on this structure.", "The remaining notes are on the crystal's structure and ground state.", "The crystal lies 12 meV per atom above another structure of this formula, one from the Materials Project in space group P-3m1."]}, "run_times": {"this_property": ["HSE06 single point with band energies (10 atoms, 50 k-points, bands at 3 k-points): 10 s on 16 vCPUs (AMD EPYC).", "r²SCAN+SOC single point with band energies (10 atoms, 72 k-points, with a search for the band edges over many further k-points): 6 s on 16 vCPUs (AMD EPYC).", "Together these used 4.3 vCPU-minutes.", "Of these, the runs added for a study of the band edges with spin–orbit coupling (methods run: r²SCAN+SOC) used 96 vCPU-seconds.", "A calculation may also rest on runs that weren't added for it."]}}